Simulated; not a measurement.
{"film": "amorphous Ga–Zn oxide (Ga:Zn = 2:1)", "defect": "one added H", "series": "Added H atoms in amorphous Ga–Zn oxide (Ga:Zn = 2:1), from site to site", "method": "Plane-wave PAW DFT in our DFT code, at the one k-point (¼, ¼, ¼) and at the film's own fixed lattice. r²SCAN found the structures, with the middle of a smooth cutoff at 330 eV in the searches and then at 540 eV. HSE06, DD-PBE0 and HISS are single points at those structures, at 510 eV. DD-PBE0 has 1/ε∞ = 0.313 of exact exchange, by the film's calculated ε∞, and HISS is a double range-separated hybrid. An even number of electrons was relaxed without spin, and then tested for a lower magnetic state in r²SCAN, but in the hybrids only at saddles with a narrow gap. \"HSE06, relaxed\" is no single point, but has each structure converged again in HSE06. At each charge DFT relaxed starting structures about the site, and for a full shell that stayed there a learned potential proposed more. The lowest form at the site was taken, which needn't be the lowest in the cell. Where hops were searched, it then settled, step by step, into any lower minimum that it reaches with its electrons kept, either over less than 0.2 eV or, if that minimum is no hop away, by a way no higher than its lowest hop. Values are for the settled form unless they say otherwise. H was searched throughout one sphere, of radius 3.5 Å about an O, so its forms lie at different places. At +1 it's a hydroxyl. At −1 it was searched as H⁻ on metal, and separately as a hydroxyl beside two electrons that metals trap within 4.2 Å of the H, and a level takes the lower of those in each method unless it says otherwise. That second search mostly began by drawing two metals together as the O between them made way. It had no learned potential, hops or settling, so how fast its form arises is unknown, and charge 0 wasn't started from it. A hop moves an O or H by over 1.5 Å to another site, or changes what an H is bonded to. It keeps any trapped electrons at every minimum and saddle on its way, and in r²SCAN has a barrier back of at least 0.15 eV. Its barrier is r²SCAN's highest saddle over the start, with no zero-point energy or correction for images. Where it has several, those within 0.1 eV of that one were tested too, and some lower ones, as where its prefactor is large. Its rate adds the waiting time over any of them that lengthens the wait by a quarter or more in some method. An untested one may still be the slowest. A rate is along that one way, and counts no time in any minimum but the start. A hop's end may fall further. A single hop may be undone, so these aren't the activation energies of diffusion. Climbing-image nudged elastic bands (NEBs) ran towards the likeliest neighbouring minima. A saddle was sought at each hump, and any that converged was relaxed down both sides, until saddles, or NEBs with no hump, joined the two ends, or a few rounds had run. The lowest hops found are given, with each sort of end in turn. Rates are from harmonic transition-state theory with quantum modes and no thermal expansion, times Skodje and Truhlar's tunnelling factor for a parabolic barrier. A prefactor is one saddle's rate divided by exp(−barrier/kT), so it includes the zero-point energy, which the barrier leaves out. Every method's rate has r²SCAN's prefactor, in which any other mode within 15 cm⁻¹ of zero counts as 15. The modes are the whole cell's, at the lower cutoff. Structures and charges are r²SCAN's. In, Ga and Zn count as bonded to O within 2.65, 2.35 and 2.5 Å, and to H within 2.45, 2.2 and 2.25. A bond to O is broken or made if it passes that by 0.15 Å on both sides. Coordinates are in Å from the O, the vacant site, the H or the middle of two H.", "film's_making": "The film is modelled by 8 cubic, periodic and stoichiometric cells of 168 atoms, with no surface and no hydrogen of their own. A learned potential cooled each from a melt, at 10 K/ps from 1,900 to 700 K, at no pressure. r²SCAN relaxed the cells to zero pressure, though a cube keeps a shear stress of about 1 GPa, and aged them: it put a vacancy (neutral, and +2) or a proton at each O, or a hydride beside each metal atom, relaxed, undid that and relaxed again, and kept any form that was over 0.04 eV lower with no O–O or metal–metal bond. A wider search can still find lower ones. A sputtered or ALD film isn't made so, and its structure may differ.", "known_errors": "At 34 sites r²SCAN's search was repeated with twice the effort and another seed. Of their 50 lowest barriers, 37 stayed within 0.05 eV. The rest moved by a median of 24%, and three several-fold, mostly as the defect began in another form. At the full cutoff and with opposite finite differences, 12 hops' r²SCAN prefactors moved by 0.08 of a decade (root mean square; 20%), but the harmonic approximation itself wasn't tested. Converged again in cells eight times as large, in r²SCAN at the lower cutoff, 61 barriers moved by 0.10 eV (root mean square; 12% of their mean), and most where the defect rearranges the film widely. Nine more had saddles whose filled level lay over r²SCAN's conduction edge or within 0.3 eV of it, and at least four of those ionised. Even with their electrons kept at the defect, the nine fell by 25% on average (17% in HSE06 at those structures), and two by over 75%. At the same structures, 31 r²SCAN barriers differed in VASP by 0.05 eV (root mean square; 6%). Against the RPA at the same structures, 36 barriers of defects with H were on average 12% lower in r²SCAN, and 7 to 8% in HSE06 and DD-PBE0, while HISS's scattered by 12%. For 24 of bare vacancies, the root mean square difference was 5% in HSE06 and DD-PBE0, 10% in r²SCAN and 14% in HISS. ", "lab_check": "We found no measurement of single hops in a film, or of H⁻'s, so only H⁺'s long-range diffusion was tested. For H⁺ in crystalline In₂O₃, HSE06's diffusivity at 450 °C was 6 times the measured one, within our bar of 30 times, but its activation energy was 44% (0.21 eV) too high, which misses our bar of 25%. In amorphous InGaZnO₄, HSE06's diffusivity (a geometric mean of eight cells) was off from four measured ones by a factor of 12 (from the logarithms' root mean square), within the bar of 30, being about 12 times too low at 100 °C and 19 times too high at 400. Its activation energy was 54% (0.44 eV) over the slope through those four, which misses the bar of 25%, and the other methods' were 46 to 68% over. The search was widened after the first comparison, in which HSE06 had a factor of 14 and 61%. The four are from one study, by way of a later paper's figure, of films rich in H whose ratio we took to be 1:1:1, and don't lie on one line: deuterium's slope up to 200 °C is 0.89 eV, and H's from 300 °C is 1.29. In crystalline ZnO, where we set no bar as measured slopes disagree, HSE06's diffusivity at 300 °C was about 85 times two measured ones, which traps may lower. Models of films' anneals and transistors' drift that were built on like calculations have missed their tests against measurements.", "cell": {"atoms": "Ga48 Zn24 O96", "side_Å": 12.69, "film's_density_g/cm³": 5.08}, "site": "cell 3, site 167, an O that was chosen at random, apart from its cell's others", "charges": [{"charge": "+1", "start": {"hydrogen_is": "a hydroxyl", "hydrogen": [{"nearest_O_Å": 0.989, "next_O_Å": 1.62, "between_those_O_Å": 2.6, "nearest_O's_metals": "Ga at 1.88 Å (5 O), Zn at 1.90 Å (4 O)", "Bader_charge_e": 0.64}]}, "search": "18 relaxations at neighbouring places, 22 NEBs and 23 saddles", "hops": [{"hop": "the proton moves to another O", "saddles_on_the_way": 1, "H_moves_Å": [1.53], "film's_change": {"furthest_move": "Zn by 1.44 Å", "move_over_0.5_Å": "1 Zn, 5 O and 1 Ga", "bonds_broken": "1 Ga–O and 2 Zn–O", "bonds_made": "3 Ga–O and 1 Zn–O"}, "saddle": {"its_unstable_mode_moves_most": "H", "hydrogen": [{"nearest_O_Å": 0.985, "next_O_Å": 1.86, "between_those_O_Å": 2.66, "nearest_O's_metals": "Ga at 1.84 Å (4 O), Ga at 1.89 Å (4 O)", "Bader_charge_e": 0.65}], "atoms_within_3.5_Å_of_the_moving_H_xyz": "H 0.00 0.00 0.00; O -0.36 0.60 0.69; O 0.45 0.15 -1.80; O 1.30 -1.65 0.06; Zn 1.70 1.54 -0.71; Ga -2.07 0.23 1.27; Ga 0.71 1.29 2.08; Ga 0.85 -1.71 -1.79; O 3.06 0.28 -0.19; O 1.57 2.52 1.03; Ga -0.37 1.53 -2.73; Ga 2.75 -0.95 1.25; O -2.63 -1.52 1.05; O 1.86 0.00 2.64", "imaginary_wavenumber_cm⁻¹": 464}, "end": {"hydrogen_is": "a hydroxyl", "hydrogen": [{"nearest_O_Å": 1.021, "next_O_Å": 1.51, "between_those_O_Å": 2.51, "nearest_O's_metals": "Ga at 1.89 Å (4 O), Ga at 1.90 Å (5 O)", "Bader_charge_e": 0.65}]}, "end_over_the_start_eV": {"r²SCAN": 0.35, "HSE06": 0.46, "DD-PBE0": 0.56, "HISS": 0.66, "HSE06, relaxed": 0.46}, "barrier_eV": {"r²SCAN": 0.85, "HSE06": 0.96, "DD-PBE0": 1.02, "HISS": 1.12, "HSE06, relaxed": 0.96}, "barrier's_range_across_methods": {"eV": 0.26, "percent_of_their_mean": 27}, "zero-point_change_eV": -0.09, "rates": {"100 °C": {"prefactor_THz": 280.0, "log10_of_the_rate_per_second": {"r²SCAN": 2.9, "HSE06": 1.5, "DD-PBE0": 0.7, "HISS": -0.6, "HSE06, relaxed": 1.5}, "range_in_decades": 3.6, "H's_rate_over_D's": 1.6}, "250 °C": {"prefactor_THz": 190.0, "log10_of_the_rate_per_second": {"r²SCAN": 6.1, "HSE06": 5.1, "DD-PBE0": 4.5, "HISS": 3.5, "HSE06, relaxed": 5.1}, "range_in_decades": 2.5, "H's_rate_over_D's": 1.4}, "400 °C": {"prefactor_THz": 160.0, "log10_of_the_rate_per_second": {"r²SCAN": 7.8, "HSE06": 7.1, "DD-PBE0": 6.6, "HISS": 5.8, "HSE06, relaxed": 7.0}, "range_in_decades": 2.0, "H's_rate_over_D's": 1.4}}}, {"hop": "the proton moves to another O", "saddles_on_the_way": 2, "H_moves_Å": [2.52], "film's_change": {"furthest_move": "O by 1.38 Å", "move_over_0.5_Å": "7 O, 4 Zn and 1 Ga", "bonds_broken": "2 Ga–O and 4 Zn–O", "bonds_made": "1 Ga–O and 4 Zn–O"}, "saddle": {"its_unstable_mode_moves_most": "H", "hydrogen": [{"nearest_O_Å": 1.235, "next_O_Å": 1.25, "between_those_O_Å": 2.39, "nearest_O's_metals": "Zn at 1.92 Å (5 O), Zn at 1.99 Å (4 O), Zn at 2.02 Å (4 O)", "Bader_charge_e": 0.61}], "atoms_within_3.5_Å_of_the_moving_H_xyz": "H 0.00 0.00 0.00; O -0.24 -1.01 0.66; O 0.82 0.68 -0.65; Zn 1.71 -0.89 0.14; Zn -1.77 -1.72 -0.25; O -2.25 1.15 0.07; Ga 0.92 0.73 -2.45; Zn -0.24 -1.46 2.61; Ga -1.52 2.85 0.10; O 0.91 -1.05 -2.97; Ga -2.48 0.86 1.98; O 3.21 0.04 1.04; O -1.35 2.48 1.93; O 2.20 -2.54 -0.82; O 0.11 3.46 -0.37; O -1.46 -0.07 3.16", "imaginary_wavenumber_cm⁻¹": 1184}, "end": {"hydrogen_is": "a hydroxyl", "hydrogen": [{"nearest_O_Å": 0.972, "next_O_Å": 2.17, "between_those_O_Å": 2.95, "nearest_O's_metals": "Zn at 2.00 Å (5 O), Zn at 2.00 Å (4 O), Zn at 2.09 Å (5 O)", "Bader_charge_e": 0.59}]}, "end_over_the_start_eV": {"r²SCAN": 0.28, "HSE06": 0.36, "DD-PBE0": 0.45, "HISS": 0.61, "HSE06, relaxed": 0.36}, "barrier_eV": {"r²SCAN": 1.03, "HSE06": 1.09, "DD-PBE0": 1.19, "HISS": 1.36, "HSE06, relaxed": 1.09}, "barrier's_range_across_methods": {"eV": 0.33, "percent_of_their_mean": 29}, "zero-point_change_eV": -0.21, "rates": {"100 °C": {"prefactor_THz": 110000.0, "log10_of_the_rate_per_second": {"r²SCAN": 3.2, "HSE06": 2.3, "DD-PBE0": 0.9, "HISS": -1.4, "HSE06, relaxed": 2.3}, "range_in_decades": 4.5, "H's_rate_over_D's": 6.4}, "250 °C": {"prefactor_THz": 17000.0, "log10_of_the_rate_per_second": {"r²SCAN": 6.3, "HSE06": 5.7, "DD-PBE0": 4.7, "HISS": 3.1, "HSE06, relaxed": 5.7}, "range_in_decades": 3.2, "H's_rate_over_D's": 3.3}, "400 °C": {"prefactor_THz": 7400.0, "log10_of_the_rate_per_second": {"r²SCAN": 8.2, "HSE06": 7.7, "DD-PBE0": 6.9, "HISS": 5.7, "HSE06, relaxed": 7.7}, "range_in_decades": 2.5, "H's_rate_over_D's": 2.5}}, "notes": ["Its prefactor is unusually large, as the modes are much softer at the saddle. The harmonic rate may be too high, or another of its saddles may limit it."]}, {"hop": "the proton moves to another O", "saddles_on_the_way": 2, "H_moves_Å": [3.73], "film's_change": {"furthest_move": "O by 1.37 Å", "move_over_0.5_Å": "7 O, 5 Zn and 1 Ga", "bonds_broken": "3 Ga–O and 5 Zn–O", "bonds_made": "2 Ga–O and 5 Zn–O"}, "saddle": {"its_unstable_mode_moves_most": "H", "hydrogen": [{"nearest_O_Å": 1.115, "next_O_Å": 1.33, "between_those_O_Å": 2.4, "nearest_O's_metals": "Ga at 1.85 Å (4 O), Ga at 1.86 Å (4 O)", "Bader_charge_e": 0.64}], "atoms_within_3.5_Å_of_the_moving_H_xyz": "H 0.00 0.00 0.00; O 0.76 0.15 0.80; O -0.96 0.30 -0.87; Ga 0.85 1.97 0.42; Zn -1.83 -1.40 -0.71; Ga 1.91 -0.84 1.86; O 0.52 2.63 -1.26; Ga -1.42 0.64 -2.60; O -0.47 -2.83 -1.10; O -0.28 2.68 1.67; O 1.91 -2.47 0.92; Ga 0.30 -3.26 0.55; O 2.61 0.72 -1.95", "imaginary_wavenumber_cm⁻¹": 443}, "end": {"hydrogen_is": "a hydroxyl", "hydrogen": [{"nearest_O_Å": 0.968, "next_O_Å": 2.29, "between_those_O_Å": 2.64, "nearest_O's_metals": "Ga at 1.86 Å (4 O), Ga at 1.97 Å (5 O)", "Bader_charge_e": 0.59}]}, "end_over_the_start_eV": {"r²SCAN": 0.94, "HSE06": 1.05, "DD-PBE0": 1.12, "HISS": 1.23, "HSE06, relaxed": 1.05}, "barrier_eV": {"r²SCAN": 1.36, "HSE06": 1.41, "DD-PBE0": 1.45, "HISS": 1.5, "HSE06, relaxed": 1.41}, "barrier's_range_across_methods": {"eV": 0.15, "percent_of_their_mean": 10}, "zero-point_change_eV": -0.15, "rates": {"100 °C": {"prefactor_THz": 29000.0, "log10_of_the_rate_per_second": {"r²SCAN": -1.9, "HSE06": -2.6, "DD-PBE0": -3.1, "HISS": -3.9, "HSE06, relaxed": -2.6}, "range_in_decades": 2.0, "H's_rate_over_D's": 3.3}, "250 °C": {"prefactor_THz": 11000.0, "log10_of_the_rate_per_second": {"r²SCAN": 2.9, "HSE06": 2.4, "DD-PBE0": 2.1, "HISS": 1.5, "HSE06, relaxed": 2.4}, "range_in_decades": 1.4, "H's_rate_over_D's": 2.3}, "400 °C": {"prefactor_THz": 6500.0, "log10_of_the_rate_per_second": {"r²SCAN": 5.6, "HSE06": 5.2, "DD-PBE0": 5.0, "HISS": 4.5, "HSE06, relaxed": 5.2}, "range_in_decades": 1.1, "H's_rate_over_D's": 1.9}}, "notes": ["Its prefactor is unusually large, as the modes are much softer at the saddle. The harmonic rate may be too high, or another of its saddles may limit it."]}]}, {"charge": "−1", "start": {"hydrogen_is": "H on metal", "hydrogen": [{"nearest_O_Å": 2.425, "its_metals": "Zn at 1.63 Å (3 O), Ga at 1.79 Å (4 O)", "Bader_charge_e": -0.44}]}, "search": "40 relaxations at neighbouring places, 17 NEBs and 21 saddles", "ionising": "It can give electrons to the conduction band, as it becomes a hydroxyl. In r²SCAN the lowest such way found has its top 1.14 eV over the start. That is only an upper bound, and has no rate, since the band lies well over its true edge at this k-point.", "hops": [{"hop": "H moves among the metals", "saddles_on_the_way": 1, "H_moves_Å": [3.34], "film's_change": {"furthest_move": "O by 0.99 Å", "move_over_0.5_Å": "4 O", "bonds_broken": "1 Ga–O and 2 Zn–O", "bonds_made": "1 Ga–O and 2 Zn–O"}, "saddle": {"its_unstable_mode_moves_most": "H", "hydrogen": [{"nearest_O_Å": 2.374, "its_metals": "Zn at 1.64 Å (3 O), Ga at 1.88 Å (4 O)", "Bader_charge_e": -0.45}], "atoms_within_3.5_Å_of_the_moving_H_xyz": "H 0.00 0.00 0.00; Zn -0.48 -1.45 -0.58; Ga -0.73 -0.08 1.73; O -0.23 -1.91 1.39; O -0.54 1.78 1.53; O -1.98 1.01 -1.06; Ga -0.46 1.48 -1.93; O 1.31 0.93 -1.90; Ga 2.54 1.15 -0.58; O 1.04 -2.14 -1.58; O -2.50 -0.58 1.45; Zn -1.92 2.64 0.15; O 2.52 1.96 1.10; Ga 0.99 2.58 2.03; O -0.44 3.20 -1.20; Ga 1.33 -2.47 2.01; O -2.07 -2.61 -0.97", "imaginary_wavenumber_cm⁻¹": 73}, "end": {"hydrogen_is": "H on metal", "hydrogen": [{"nearest_O_Å": 2.426, "its_metals": "Ga at 1.57 Å (4 O)", "Bader_charge_e": -0.43}]}, "end_over_the_start_eV": {"r²SCAN": -0.28, "HSE06": -0.3, "DD-PBE0": -0.3, "HISS": -0.33, "HSE06, relaxed": -0.3}, "barrier_eV": {"r²SCAN": 0.86, "HSE06": 0.88, "DD-PBE0": 0.89, "HISS": 0.96, "HSE06, relaxed": 0.88}, "barrier's_range_across_methods": {"eV": 0.09, "percent_of_their_mean": 10}, "zero-point_change_eV": -0.04, "rates": {"100 °C": {"prefactor_THz": 24.0, "log10_of_the_rate_per_second": {"r²SCAN": 1.7, "HSE06": 1.6, "DD-PBE0": 1.3, "HISS": 0.5, "HSE06, relaxed": 1.5}, "range_in_decades": 1.2, "H's_rate_over_D's": 1.1}, "250 °C": {"prefactor_THz": 20.0, "log10_of_the_rate_per_second": {"r²SCAN": 5.0, "HSE06": 4.9, "DD-PBE0": 4.7, "HISS": 4.1, "HSE06, relaxed": 4.9}, "range_in_decades": 0.9, "H's_rate_over_D's": 1.1}, "400 °C": {"prefactor_THz": 19.0, "log10_of_the_rate_per_second": {"r²SCAN": 6.8, "HSE06": 6.7, "DD-PBE0": 6.6, "HISS": 6.1, "HSE06, relaxed": 6.7}, "range_in_decades": 0.7, "H's_rate_over_D's": 1.1}}}, {"hop": "H moves among the metals", "saddles_on_the_way": 1, "H_moves_Å": [3.37], "film's_change": {"furthest_move": "O by 0.80 Å", "move_over_0.5_Å": "4 O and 1 Zn", "bonds_broken": "1 Ga–O and 2 Zn–O", "bonds_made": "1 Ga–O and 2 Zn–O"}, "saddle": {"its_unstable_mode_moves_most": "H", "hydrogen": [{"nearest_O_Å": 2.16, "its_metals": "Ga at 1.60 Å (4 O)", "Bader_charge_e": -0.44}], "atoms_within_3.5_Å_of_the_moving_H_xyz": "H 0.00 0.00 0.00; Ga 0.36 -1.34 -0.78; O 0.25 1.93 0.95; Ga -1.49 1.61 0.56; O -0.25 -2.22 0.82; O -0.92 -0.92 -2.14; O 0.92 1.32 -2.05; Zn -1.67 -1.23 1.64; O 2.33 -1.39 -0.75; O -1.89 1.83 -1.25; Ga -1.03 0.86 -2.64; O -2.58 0.45 1.42; Ga 1.66 1.53 1.97; Zn 1.41 2.61 -0.71; O 2.55 -0.07 2.29", "imaginary_wavenumber_cm⁻¹": 112}, "end": {"hydrogen_is": "H on metal", "hydrogen": [{"nearest_O_Å": 2.341, "its_metals": "Ga at 1.58 Å (4 O)", "Bader_charge_e": -0.41}]}, "end_over_the_start_eV": {"r²SCAN": 0.26, "HSE06": 0.21, "DD-PBE0": 0.18, "HISS": 0.14, "HSE06, relaxed": 0.21}, "barrier_eV": {"r²SCAN": 0.86, "HSE06": 0.85, "DD-PBE0": 0.85, "HISS": 0.87, "HSE06, relaxed": 0.85}, "barrier's_range_across_methods": {"eV": 0.02, "percent_of_their_mean": 2}, "zero-point_change_eV": -0.02, "rates": {"100 °C": {"prefactor_THz": 18.0, "log10_of_the_rate_per_second": {"r²SCAN": 1.6, "HSE06": 1.8, "DD-PBE0": 1.8, "HISS": 1.6, "HSE06, relaxed": 1.8}, "range_in_decades": 0.2, "H's_rate_over_D's": 1.2}, "250 °C": {"prefactor_THz": 17.0, "log10_of_the_rate_per_second": {"r²SCAN": 4.9, "HSE06": 5.1, "DD-PBE0": 5.1, "HISS": 4.9, "HSE06, relaxed": 5.1}, "range_in_decades": 0.2, "H's_rate_over_D's": 1.1}, "400 °C": {"prefactor_THz": 17.0, "log10_of_the_rate_per_second": {"r²SCAN": 6.8, "HSE06": 6.9, "DD-PBE0": 6.9, "HISS": 6.7, "HSE06, relaxed": 6.9}, "range_in_decades": 0.1, "H's_rate_over_D's": 1.1}}}]}], "note_on_the_runs": "A run of rough relaxations has up to four, with the time of all and the steps of the longest.", "run_times": ["rough r²SCAN relaxations of a search, in our DFT code, 18 runs (169 atoms): 108 to 1,689 s each on 4 vCPUs (AMD EPYC, Intel Xeon).", "rough r²SCAN bands, with their saddles and descents, in our DFT code, 39 runs (169 atoms): 143 to 5,417 s each on 4 vCPUs (AMD EPYC, Intel Xeon).", "r²SCAN saddle search and single point, in our DFT code, 6 runs (169 atoms): 217 to 798 s each on 8 vCPUs (AMD EPYC, Intel Xeon).", "single points in HSE06, DD-PBE0, HISS, with the search for lower states, in our DFT code, 10 runs (169 atoms): 39 to 63 s each on one H100.", "HSE06 saddle search and single point, in our DFT code, 5 runs (169 atoms): 30 to 41 s each on one H100.", "r²SCAN relaxation and single point, in our DFT code, 5 runs (169 atoms): 158 to 764 s each on 8 vCPUs (AMD EPYC, Intel Xeon).", "HSE06 relaxation and single point, in our DFT code, 5 runs (169 atoms): 21 to 34 s each on one H100.", "the whole cell's rough r²SCAN force constants, by finite differences, in our DFT code, 7 runs (169 atoms): 165 to 225 s each on one H100."]}